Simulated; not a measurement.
{"formula": "FrAgCu2Cl4", "space_group": "I222", "property": "band gap", "method": {"name": "HSE06, without phonons or spin–orbit coupling, but for the values that name the coupling", "program": "dft", "known_error": "In our tests on 80 compounds of Cu or Ag, HSE06 missed the measured gap by 0.35 eV on average, and was usually too narrow."}, "notes": ["The change that spin–orbit coupling makes to the gap is from HSE06 made self-consistent with it.", "Coordinates of k are in the reciprocal axes of the conventional cell.", "The remaining notes are on the crystal's structure and ground state.", "Nearly all the compounds of Fr from which the hull is built are copies of like elements' compounds, so a missing competing phase is likelier than usual.", "r²SCAN binds monovalent Cu in halides too weakly against divalent Cu and the metal, by 0.3 to 0.5 eV for each Cu atom in our tests against measurement. So it makes the real CuCl, CuBr and CuI unstable, and halides with less Cu too stable."], "structure": {"cell": {"a": 6.297, "b": 8.328, "c": 8.712}, "sites": [["Fr", "2a", 0, 0, 0], ["Ag", "2c", 0, 0, 0.5], ["Cu", "4j", 0, 0.5, 0.1493], ["Cl", "8k", 0.2493, 0.3306, 0.8264]], "relaxed_in": "r²SCAN+rVV10", "starting_structure": "a guess, made by putting other elements into another crystal's structure, with its cell estimated from like compounds, by learned potentials and a fit to DFT's volumes"}, "values": {"band_gap_eV": 3.56, "gap_type": "indirect", "valence_top_at": "zone-boundary point k = (0, 0, 1)", "conduction_bottom_at": "Γ", "least_direct_gap_eV": 4.12, "least_direct_gap_at": "Γ", "band_gap_with_spin_orbit_eV": 3.55, "least_direct_gap_with_spin_orbit_eV": 4.1}, "ground_state": {"method": "r²SCAN+rVV10", "program": "dft", "energy_above_hull_meV_per_atom": 61, "band_gap_eV": 2.35, "band_gap_with_spin_orbit_eV": 2.34, "magnetic_order": "none"}, "run_times": {"this_property": ["HSE06 single point with band energies, 2 runs (8 atoms): 9 s (3×3×3 k-mesh, bands at 1 k-point) and 35 s (45 k-points, bands at 5 k-points) on 16 vCPUs.", "HSE06+SOC single point with band energies (8 atoms, 3×3×3 k-mesh, bands at 1 k-point): 4.9 min on 32 vCPUs (Intel Xeon).", "Together these used 2.8 vCPU-hours."]}}